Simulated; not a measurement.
{"material": "amorphous SiO₂/largely crystalline HfO₂ with an oxide layer of 75% Sm and 25% Rb", "family": "dipole layers between amorphous silica and largely crystalline hafnia", "design": {"dopant": "Rb", "codopant": "Sm", "share": 75}, "added_cations_1e14_per_cm2": {"Rb": 1.81, "Sm": 5.44}, "method": "Learned potentials made this structure. NEP89 quenched the two films, and PET-MAD relaxed them, and then, with every mass set to 25 u, melted the middle of the stack at 5000 K, held it at 3200 K for 4.5 ps, cooled it to 1400 K in 9 ps and then to 100 K, and relaxed it. r²SCAN in our DFT code at 500 eV (PAW, Γ point, dipole correction) then relaxed it for up to 12 steps, towards 0.12 eV/Å. Atoms tagged 0 stayed where the potentials put them, and those tagged 2 moved as one body. The undoped stacks' and crystalline oxides' values were calculated beforehand in our DFT code, with the same PAW files. A threshold shift is the vacuum step of a blank, which is the same stack with a layer of HfO₂, less this stack's. The learned potential is poor for open 4f shells, so it melted Y in place of Sm, and only the DFT relaxation tells the two apart. There Sm is trivalent, with its 4f electrons held in the core, so their levels are left out of the gap.", "check_against_measurements": "This method missed its check: for six elements, differences between mean shifts were 0.32 V off, where 0.25 was allowed and predicting no change gives 0.44. That supports a large change's direction, and not its size. The other quantities are unchecked. No measured shift was compared for Rb. No measured shift was compared for Sm.", "limits": "There is no silicon channel, gate metal or fixed charge, and the layer was put at the interface by hand. The potentials have no explicit long-range electrostatics. PET-MAD's energies favour large dipoles more than r²SCAN's do, so it probably exaggerates differences between layers. The slab's free faces can set its gap. The melt's height is fixed by an assumed volume for each oxide, which the added thickness mostly repeats.", "note": "This is one small glass. Its step scatters from glass to glass by 0.6 to 1.2 V, depending on the layer, so only the mean of many is a prediction. A state's shares are as our DFT code divides it among the atoms, and another division would give other shares.", "caution": "Some of these results are doubtful; see the notes after them.", "zero_of_the_shifts": "The blank only adds HfO₂ to HfO₂, which should shift nothing, yet its vacuum step lies 0.26 ± 0.05 V from that of the stack with no layer, for an unknown cause. So the zero of these shifts is unsure by about that much, and those from the blank were mostly more negative than the measured ones.", "threshold_shift_of_all_cells_V": {"mean": -0.799, "standard_error": 0.088, "cells": 126, "mean_from_the_stack_with_no_layer": -0.53}, "r2SCAN": {"vacuum_step_hafnia_less_silica_eV": -2.662, "slab_gap_eV": 3.435, "highest_filled_state_shares": {"Si": 0.0, "O": 0.94, "Hf": 0.0, "Sm": 0.05, "Rb": 0.0}, "lowest_empty_state_shares": {"Si": 0.0, "O": 0.39, "Hf": 0.61, "Sm": 0.0, "Rb": 0.0}, "threshold_shift_V": 0.867, "largest_force_left_eV_per_angstrom": 2.183, "dopants": {"Rb": {"effective_coordination_number": 6.9, "oxygen_bond_angstrom": 3.083, "share_of_its_oxygens_on_Si": 0.6, "share_of_its_oxygens_on_Hf": 0.27}, "Sm": {"effective_coordination_number": 4.66, "oxygen_bond_angstrom": 2.294, "share_of_its_oxygens_on_Si": 0.33, "share_of_its_oxygens_on_Hf": 0.57}}, "Si_O_Si_bridges": 46, "oxygens_on_one_Si": 5, "O_O_bonds": 0}, "structure_from_the_learned_potentials": {"cell_angstrom": [10.5, 10.5, 29.0], "elements": "Si O O Si O O Si O O O O O O O O O O O Si Si O Si O O O O Si Si O O Si O O Si Si O Si O Si Si O O O O Si Si O O O O O O O Si Si O O O Si Si Si O O Si O O O Si O O O Si O O O O Hf O O O O Hf O O O O Hf O O O O O O Hf O Hf O O Hf O O O O Hf Hf Hf Hf Hf O Hf Hf Hf Hf O Hf Hf Hf O Hf O O O O Hf O Hf O O O O O O O O O O Hf O O Hf O Hf O O O Sm O Sm O O O Sm Rb Rb O Sm O O O O Sm Sm", "tags": "001001101000110110010000100110111011001001111000011011011100100101110101111211211112112222121222212212221121211121221122111221112212122211222112111111111111111111", "positions_angstrom": [[9.808, 4.388, 5.826], [6.827, 3.411, 7.62], [9.317, 5.287, 14.284], [0.954, 9.727, 6.273], [6.502, 7.398, 5.277], [4.871, 6.84, 9.728], [3.014, 4.528, 9.048], [2.878, 5.903, 8.182], [8.589, 7.723, 9.535], [0.759, 0.532, 5.287], [5.803, 4.938, 5.829], [9.678, 7.114, 7.281], [3.208, 7.205, 11.875], [4.99, 9.926, 10.187], [9.866, 4.404, 7.44], [3.175, 8.484, 8.842], [9.663, 0.95, 11.659], [4.779, 7.23, 7.114], [6.358, 0.833, 6.261], [8.742, 10.331, 10.918], [8.28, 4.0, 5.431], [10.03, 7.358, 5.718], [0.396, 3.266, 5.333], [7.738, 0.859, 7.16], [6.567, 4.466, 10.047], [0.888, 8.255, 5.592], [6.811, 3.658, 6.023], [9.537, 7.194, 10.772], [2.406, 9.62, 10.983], [4.859, 0.7, 6.977], [10.444, 4.376, 9.033], [2.006, 9.126, 13.332], [7.188, 0.207, 11.298], [3.263, 0.778, 7.412], [5.887, 3.392, 8.961], [3.424, 4.902, 10.629], [3.914, 7.117, 8.457], [10.159, 9.804, 7.295], [5.738, 0.758, 10.821], [6.037, 6.415, 6.472], [4.265, 3.652, 8.438], [7.968, 2.839, 14.536], [5.926, 1.943, 9.69], [1.541, 3.931, 8.945], [4.262, 6.244, 11.1], [0.844, 1.93, 6.138], [7.196, 6.24, 7.631], [6.655, 10.052, 5.28], [10.175, 5.834, 5.151], [1.471, 2.148, 11.836], [9.968, 3.129, 10.044], [2.39, 1.992, 6.701], [10.164, 5.767, 9.835], [3.444, 9.788, 9.743], [7.415, 8.677, 5.674], [0.627, 7.444, 11.454], [8.297, 6.284, 11.535], [3.114, 0.708, 9.018], [9.21, 0.554, 7.807], [8.287, 7.394, 8.049], [10.41, 2.374, 11.457], [6.299, 2.237, 5.416], [8.869, 8.301, 5.03], [1.941, 8.316, 11.961], [10.222, 1.77, 7.338], [7.333, 4.207, 12.631], [9.134, 8.859, 11.481], [7.022, 5.275, 11.41], [7.6, 8.695, 7.317], [8.969, 0.206, 9.35], [2.43, 9.941, 6.941], [8.714, 3.976, 13.596], [4.128, 2.774, 18.358], [7.995, 2.46, 18.089], [7.86, 10.08, 18.39], [6.172, 9.011, 23.959], [6.179, 3.928, 18.276], [6.103, 8.033, 16.243], [2.674, 9.014, 23.961], [9.623, 5.38, 20.373], [4.65, 0.123, 18.393], [7.909, 1.705, 16.228], [9.533, 2.523, 20.053], [4.419, 6.609, 21.956], [2.09, 8.146, 19.554], [5.607, 5.942, 11.951], [4.417, 2.611, 23.533], [9.67, 6.572, 23.918], [0.921, 9.333, 22.147], [2.671, 3.759, 23.97], [6.088, 5.459, 20.3], [6.168, 1.318, 23.903], [4.893, 5.294, 14.663], [2.671, 10.448, 22.427], [0.913, 1.363, 21.948], [6.173, 10.449, 22.43], [4.417, 1.358, 21.947], [0.834, 10.386, 18.336], [9.672, 10.453, 22.433], [9.672, 9.016, 23.965], [9.521, 7.827, 19.329], [4.422, 9.331, 22.142], [7.921, 1.362, 21.951], [4.422, 7.865, 23.537], [0.718, 1.31, 19.838], [7.933, 1.197, 19.815], [0.918, 2.611, 23.538], [2.797, 9.638, 18.366], [6.166, 3.76, 23.96], [0.72, 6.816, 19.861], [7.92, 6.592, 19.819], [9.7, 3.949, 18.595], [7.924, 7.865, 23.538], [2.771, 5.561, 20.124], [6.169, 5.199, 22.436], [2.669, 5.2, 22.443], [4.535, 6.708, 19.698], [7.871, 5.151, 18.38], [0.921, 7.867, 23.542], [9.669, 1.32, 23.908], [2.959, 10.155, 16.496], [2.704, 0.512, 20.145], [3.802, 2.107, 14.462], [9.671, 5.202, 22.444], [7.924, 6.611, 21.955], [9.674, 9.435, 17.652], [9.622, 0.074, 20.341], [6.182, 0.201, 20.392], [7.922, 4.085, 22.15], [7.925, 9.334, 22.145], [9.865, 3.856, 16.67], [2.671, 6.572, 23.914], [6.348, 0.433, 16.278], [2.667, 1.318, 23.898], [0.92, 4.086, 22.155], [6.174, 6.569, 23.908], [6.084, 9.199, 17.752], [9.293, 0.333, 16.262], [4.416, 4.082, 22.145], [7.919, 2.613, 23.537], [9.668, 3.762, 23.97], [4.643, 1.471, 19.886], [4.721, 5.458, 18.036], [0.917, 6.614, 21.96], [6.024, 3.136, 16.424], [2.569, 4.462, 18.108], [4.188, 8.076, 18.152], [5.592, 3.463, 14.18], [4.804, 1.269, 12.028], [2.298, 5.666, 16.231], [6.404, 7.841, 19.344], [2.819, 0.794, 12.865], [8.06, 8.19, 14.12], [1.837, 4.731, 13.081], [1.145, 2.921, 18.748], [4.33, 1.344, 16.423], [0.578, 5.574, 18.307], [9.896, 7.894, 16.516], [9.867, 3.36, 12.655], [6.273, 2.69, 19.872], [4.326, 6.691, 16.071], [0.062, 5.852, 16.069]]}, "structure_after_r2SCAN": {"cell_angstrom": [10.5, 10.5, 29.0], "elements": "Si O O Si O O Si O O O O O O O O O O O Si Si O Si O O O O Si Si O O Si O O Si Si O Si O Si Si O O O O Si Si O O O O O O O Si Si O O O Si Si Si O O Si O O O Si O O O Si O O O O Hf O O O O Hf O O O O Hf O O O O O O Hf O Hf O O Hf O O O O Hf Hf Hf Hf Hf O Hf Hf Hf Hf O Hf Hf Hf O Hf O O O O Hf O Hf O O O O O O O O O O Hf O O Hf O Hf O O O Sm O Sm O O O Sm Rb Rb O Sm O O O O Sm Sm", "tags": "001001101000110110010000100110111011001001111000011011011100100101110101111211211112112222121222212212221121211121221122111221112212122211222112111111111111111111", "positions_angstrom": [[9.808, 4.388, 5.826], [6.827, 3.411, 7.62], [8.776, 4.78, 14.402], [0.954, 9.727, 6.273], [6.502, 7.398, 5.277], [4.826, 6.822, 9.753], [2.985, 4.511, 9.036], [2.878, 5.903, 8.182], [8.528, 7.642, 9.553], [0.759, 0.532, 5.287], [5.803, 4.938, 5.829], [9.678, 7.114, 7.281], [3.083, 7.168, 11.798], [4.558, 10.119, 10.628], [9.866, 4.404, 7.44], [3.273, 8.533, 8.794], [9.537, 0.86, 11.622], [4.779, 7.23, 7.114], [6.358, 0.833, 6.261], [8.624, 10.241, 10.889], [8.28, 4.0, 5.431], [10.03, 7.358, 5.718], [0.396, 3.266, 5.333], [7.738, 0.859, 7.16], [6.474, 4.433, 10.041], [0.888, 8.255, 5.592], [6.811, 3.658, 6.023], [9.404, 7.087, 10.823], [2.029, 9.447, 10.765], [4.859, 0.7, 6.977], [10.392, 4.341, 9.028], [1.961, 9.092, 13.223], [7.046, 0.132, 11.227], [3.263, 0.778, 7.412], [5.858, 3.377, 8.939], [3.389, 4.852, 10.617], [3.914, 7.117, 8.457], [10.159, 9.804, 7.295], [5.657, 0.877, 10.894], [6.037, 6.415, 6.472], [4.265, 3.652, 8.438], [7.637, 2.258, 14.272], [5.838, 1.898, 9.64], [1.505, 3.923, 8.957], [4.19, 6.205, 11.104], [0.844, 1.93, 6.138], [7.196, 6.24, 7.631], [6.655, 10.052, 5.28], [10.175, 5.834, 5.151], [1.298, 2.156, 11.692], [9.843, 3.053, 9.939], [2.39, 1.992, 6.701], [10.093, 5.695, 9.868], [3.236, 9.784, 9.757], [7.415, 8.677, 5.674], [0.445, 7.313, 11.579], [8.185, 6.153, 11.576], [3.037, 0.714, 9.015], [9.21, 0.554, 7.807], [8.287, 7.394, 8.049], [10.231, 2.306, 11.358], [6.299, 2.237, 5.416], [8.869, 8.301, 5.03], [1.771, 8.218, 11.903], [10.222, 1.77, 7.338], [7.058, 3.976, 12.556], [8.977, 8.778, 11.497], [6.889, 5.175, 11.439], [7.6, 8.695, 7.317], [8.903, 0.128, 9.326], [2.43, 9.941, 6.941], [8.34, 3.536, 13.511], [3.747, 1.798, 18.254], [7.421, 1.539, 18.066], [7.353, 9.18, 18.338], [5.658, 7.93, 23.87], [5.674, 2.911, 18.218], [5.645, 7.18, 16.654], [2.16, 7.933, 23.872], [9.168, 4.332, 20.293], [4.102, -0.823, 18.155], [7.64, 1.136, 16.041], [9.012, 1.489, 19.984], [3.904, 5.528, 21.867], [0.938, 7.183, 18.653], [5.523, 5.94, 11.98], [3.903, 1.53, 23.444], [9.156, 5.491, 23.828], [0.406, 8.252, 22.058], [2.156, 2.678, 23.881], [5.623, 4.261, 20.242], [5.654, 0.237, 23.814], [4.285, 4.851, 14.431], [2.157, 9.367, 22.338], [0.399, 0.282, 21.858], [5.658, 9.368, 22.341], [3.902, 0.277, 21.858], [0.481, 9.74, 18.091], [9.158, 9.372, 22.344], [9.158, 7.935, 23.876], [8.903, 6.763, 19.3], [3.907, 8.25, 22.052], [7.407, 0.281, 21.862], [3.908, 6.784, 23.448], [0.262, 0.349, 19.771], [7.404, 0.241, 19.717], [0.404, 1.53, 23.448], [2.191, 8.579, 18.131], [5.651, 2.678, 23.871], [0.186, 5.82, 19.694], [7.457, 5.486, 19.771], [9.167, 2.902, 18.51], [7.409, 6.784, 23.449], [2.173, 4.74, 20.006], [5.655, 4.118, 22.347], [2.155, 4.119, 22.354], [4.087, 5.558, 19.736], [7.402, 4.156, 18.288], [0.407, 6.786, 23.453], [9.154, 0.239, 23.819], [2.75, 8.524, 16.334], [2.2, -0.616, 20.102], [3.387, 1.517, 14.464], [9.156, 4.121, 22.355], [7.41, 5.53, 21.866], [9.258, 8.685, 17.653], [9.188, -0.966, 20.179], [5.61, -0.929, 20.227], [7.407, 3.004, 22.061], [7.411, 8.253, 22.056], [9.268, 2.714, 16.574], [2.157, 5.491, 23.824], [6.15, -0.24, 15.769], [2.152, 0.236, 23.809], [0.406, 3.005, 22.066], [5.66, 5.488, 23.819], [5.57, 8.143, 18.253], [8.91, -0.37, 16.33], [3.902, 3.001, 22.056], [7.405, 1.532, 23.448], [9.154, 2.681, 23.88], [4.103, 0.433, 19.765], [4.24, 4.522, 18.003], [0.402, 5.532, 21.87], [5.7, 2.399, 16.295], [2.106, 3.498, 17.849], [3.558, 7.177, 18.682], [5.196, 2.952, 14.054], [4.892, 1.564, 12.121], [1.774, 4.877, 16.128], [5.877, 6.749, 19.608], [2.709, 0.693, 12.551], [7.499, 8.044, 14.283], [1.598, 4.705, 12.962], [0.665, 2.026, 18.818], [4.122, 0.206, 16.118], [0.018, 4.547, 18.212], [9.324, 7.306, 16.358], [9.61, 3.219, 12.564], [5.751, 1.595, 19.862], [3.701, 6.179, 16.016], [-0.442, 5.278, 16.089]]}, "notes_on_the_results": {"known_limit": "Where our DFT code holds a lanthanide's 4f shell in the core, it uses pslibrary's PAW files with an added f projector. That projector was set by agreement with VASP, so a repeat in VASP isn't wholly independent. "}, "run_times": ["melt and quench of 2 cells with the learned potential PET-MAD, 64 runs (162 atoms): 2,104 to 6,999 s each on 4 vCPUs (AMD EPYC, Intel Xeon).", "r²SCAN relaxation in our DFT code, 127 runs (162 atoms): 196 to 1,359 s each on 16 vCPUs (AMD EPYC, Intel Xeon).", "HSE06 single point in our DFT code, 4 runs (162 atoms): 490 to 1,117 s each on 16 vCPUs (AMD EPYC, Intel Xeon)."]}